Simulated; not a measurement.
{"formula": "CsCuMgF6", "space_group": "Imma", "property": "electric field gradients and quadrupole couplings", "method": {"name": "r²SCAN", "program": "dft", "known_error": "In our tests on 74 crystals, none a known magnet or with a U, 83 quadrupole couplings lay typically 10% from the measured ones, but small ones can be far off, and in four salts with nearly degenerate d orbitals Fe's Mössbauer splittings were mostly 1.6 to 3 times too large."}, "notes": ["The gradients are for atoms at rest. Vzz is the tensor's principal value of largest size. A coupling is the size of eQVzz/h, for the isotope's tabulated quadrupole moment Q (Stone, IAEA, INDC(NDS)-0833, 2021). A site's number counts its element's sites in the structure's order.", "The gradients are those of the magnetic state, whose order, uneven filling of the orbitals or slight distortion can give a site a gradient or an asymmetry that the structure's symmetry forbids. Where it makes a site's atoms differ, the largest is given. An NQR line leaves out the hyperfine field of that order, which would split it.", "The remaining notes are on the crystal's structure and ground state.", "r²SCAN can choose the wrong magnetic order, or give one to a crystal that really has none."], "caution": "Some of these results are doubtful; see the notes after them.", "structure": {"cell": {"a": 7.201, "b": 7.209, "c": 10.2}, "sites": [["Cs", "4e", 0, 0.25, 0.6205], ["Cu", "4a", 0, 0, 0], ["Mg", "4c", 0.25, 0.25, 0.25], ["F", "4e", 0, 0.25, 0.3211], ["F", "4e", 0, 0.25, 0.941], ["F", "16j", 0.1864, 0.0481, 0.1233]], "relaxed_in": "r²SCAN", "starting_structure": "a calculated one from the Alexandria database"}, "values": {"sites": {"Cs": {"Vzz_1e21_V_per_m2": -0.3, "asymmetry": 0.92, "isotope": "133Cs", "quadrupole_coupling_size_MHz": 0.025, "highest_NQR_line_MHz": 0.005}, "Cu": {"Vzz_1e21_V_per_m2": 4.69, "asymmetry": 0.14, "Vzz_axis": "towards a neighbouring F", "isotope": "63Cu", "quadrupole_coupling_size_MHz": 25.0, "highest_NQR_line_MHz": 12.5}, "Mg": {"Vzz_1e21_V_per_m2": -1.45, "asymmetry": 0.11, "isotope": "25Mg", "quadrupole_coupling_size_MHz": 6.99, "highest_NQR_line_MHz": 2.09}, "F1": {"Vzz_1e21_V_per_m2": 3.66, "asymmetry": 0.26}, "F2": {"Vzz_1e21_V_per_m2": 18.3, "asymmetry": 0.27}, "F3": {"Vzz_1e21_V_per_m2": 13.3, "asymmetry": 0.18}}}, "ground_state": {"method": "r²SCAN", "program": "dft", "energy_above_hull_meV_per_atom": 0, "magnetic_order": "antiferromagnetic"}, "notes_on_the_results": {"notes": ["Among the atoms of Cu, Vzz lies along 2 different directions.", "By Löwdin's projections, Cu's d orbitals hold 8.76 electrons, and dxy + dx²−y² − (dxz + dyz)/2 − dz² is +0.03, with z along the axis of Vzz. These counts move charge from anions to cations, so they compare only between sites with like neighbours, and to about 0.03 electron. A positive imbalance makes Vzz more positive, but uneven p orbitals, which aren't counted, often outweigh it.", "Where the asymmetry is near 1, Vzz's sign and axis say little.", "The remaining notes are on the crystal's structure and ground state.", "Without a U, the gap in r²SCAN of a compound with moments on an open d shell can be several times too narrow."]}, "run_times": {"this_property": ["r²SCAN single point with electric field gradients (18 atoms, 5×5×5 k-mesh, spin-polarised): 27 s on 16 vCPUs (Intel Xeon).", "r²SCAN single point (18 atoms, 5×5×5 k-mesh, spin-polarised): 36 s on 16 vCPUs (Intel Xeon).", "Together these used 17 vCPU-minutes."]}}